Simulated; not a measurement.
{"series": "Capture at the (-1/-2) level of Mg_Al in α-Al₂O₃, alone and with a neighbouring defect", "what_changes": "the neighbour", "about": "These values are gathered from the members' own records, and the series may have further members that aren't given here. A pair of members is compared in the methods that have both. The methods disagree on it if two put it in opposite orders, each by more than any stated margin, and it's otherwise too close to tell if one is within that margin. Signs are counted likewise. A percentage is null where the mean size is within the margin. Agreement between methods doesn't show that they're right.", "quantities": [{"quantity": "the level above the valence band, in eV", "methods_and_checks": ["DFT, in supercells of 120 to 224 sites, with the screened hybrid HSE06, r²SCAN with 1/ε∞ of exact exchange (DD-r²SCAN), the middle-range hybrid HISS and plain r²SCAN. Each has its own band edges and its own curves, along the line between the two charges' minima. A small v is a vacancy. HSE06's levels passed their lab check, missing 55 measured ones, mostly in Si, Ge and GaN, by 0.13 eV on average (10% of the gap), while HISS's and r²SCAN's failed it. HSE06's differences within a host missed by 0.14 eV, nearly their own mean size, its only three in oxides were about 0.4 eV too shallow, and no gate oxide or silicon nitride was checked."], "members": [{"member": "Mg_Al–v_Al", "note": "Its own record has further notes.", "HSE06": 1.84, "DD-r²SCAN": 2.48, "HISS": 2.3}, {"member": "Mg_Al–H_i", "note": "-1 is never the stable charge. Its own record has further notes.", "HSE06": 5.26, "DD-r²SCAN": 6.4, "HISS": 5.92, "r²SCAN": 4.53}, {"member": "C_Al–Mg_Al", "note": "Its own record has further notes. In C_Al–Mg_Al(-1), C has left its site. In C_Al–Mg_Al(-2), C has left its site.", "HSE06": 5.43, "DD-r²SCAN": 6.67, "HISS": 6.2, "r²SCAN": 4.65}, {"member": "C_O–Mg_Al", "note": "Its own record has further notes.", "HSE06": 4.68, "DD-r²SCAN": 5.84, "HISS": 5.39, "r²SCAN": 3.94}, {"member": "Mg_Al–N_O", "note": "Its own record has further notes.", "HSE06": 3.95, "DD-r²SCAN": 5.16, "HISS": 4.66, "r²SCAN": 3.22}, {"member": "F_O–Mg_Al", "note": "-1 is never the stable charge. Its own record has further notes. In F_O–Mg_Al(-2), F has left its site.", "HSE06": 7.39, "DD-r²SCAN": 8.71, "HISS": 8.21, "r²SCAN": 6.69}, {"member": "Mg_Al–Mg_Al", "note": "Its own record has further notes.", "HSE06": 1.34, "DD-r²SCAN": 2.39, "HISS": 1.85, "r²SCAN": 0.77}, {"member": "Ca_Al–Mg_Al", "note": "Its own record has further notes.", "HSE06": 1.78, "DD-r²SCAN": 2.73, "HISS": 2.19, "r²SCAN": 1.16}, {"member": "Mg_Al–Zn_Al", "note": "Its own record has further notes.", "HSE06": 1.7, "DD-r²SCAN": 2.67, "HISS": 2.15}, {"member": "Ge_Al–Mg_Al", "note": "-1 is never the stable charge. Its own record has further notes.", "HSE06": 5.66, "DD-r²SCAN": 6.82, "HISS": 6.31, "r²SCAN": 4.92}, {"member": "Mg_Al–Zr_Al", "note": "Its own record has further notes.", "HSE06": 7.85, "DD-r²SCAN": 8.92, "HISS": 8.57, "r²SCAN": 7.04}, {"member": "Hf_Al–Mg_Al", "note": "Its own record has further notes.", "HSE06": 7.63, "DD-r²SCAN": 8.91, "HISS": 8.47, "r²SCAN": 6.9}]}, {"quantity": "the mean of the two charges' relaxation energies, in eV", "methods_and_checks": ["DFT, in supercells of 120 to 224 sites, with the screened hybrid HSE06, r²SCAN with 1/ε∞ of exact exchange (DD-r²SCAN), the middle-range hybrid HISS and plain r²SCAN. Each has its own band edges and its own curves, along the line between the two charges' minima. A small v is a vacancy. These missed their lab check: 20 in HSE06, mostly in GaN, were too large by 0.17 eV on average (53% of their mean), as an offset and not a factor, though changes within a host were good to 28%."], "members": [{"member": "Mg_Al–v_Al", "note": "Its own record has further notes.", "HSE06": 3.1, "DD-r²SCAN": 3.46, "HISS": 3.7}, {"member": "Mg_Al–H_i", "note": "-1 is never the stable charge. Its own record has further notes.", "DD-r²SCAN": 2.71, "HISS": 2.73, "r²SCAN": 2.41}, {"member": "C_Al–Mg_Al", "note": "Its own record has further notes. In C_Al–Mg_Al(-1), C has left its site. In C_Al–Mg_Al(-2), C has left its site.", "HSE06": 2.73, "DD-r²SCAN": 2.94, "HISS": 2.92, "r²SCAN": 2.7}, {"member": "C_O–Mg_Al", "note": "Its own record has further notes.", "HSE06": 1.39, "DD-r²SCAN": 1.47, "HISS": 1.49}, {"member": "Mg_Al–N_O", "note": "Its own record has further notes.", "HSE06": 1.42, "DD-r²SCAN": 1.5, "HISS": 1.51}, {"member": "F_O–Mg_Al", "note": "-1 is never the stable charge. Its own record has further notes. In F_O–Mg_Al(-2), F has left its site. HSE06's and r²SCAN's rest on an extended curve.", "HSE06": 2.07, "DD-r²SCAN": 2.2, "HISS": 2.28, "r²SCAN": 2.01}, {"member": "Mg_Al–Mg_Al", "note": "Its own record has further notes. HSE06's and r²SCAN's rest on an extended curve.", "DD-r²SCAN": 1.56, "r²SCAN": 0.62}, {"member": "Ca_Al–Mg_Al", "note": "Its own record has further notes. r²SCAN's rests on an extended curve.", "HSE06": 1.42, "DD-r²SCAN": 1.61, "HISS": 1.62, "r²SCAN": 1.07}, {"member": "Mg_Al–Zn_Al", "note": "Its own record has further notes.", "HSE06": 0.94, "HISS": 1.33, "r²SCAN": 0.78}, {"member": "Ge_Al–Mg_Al", "note": "-1 is never the stable charge. Its own record has further notes.", "HSE06": 1.73, "DD-r²SCAN": 1.86, "HISS": 1.89}, {"member": "Mg_Al–Zr_Al", "note": "Its own record has further notes. r²SCAN's rests on an extended curve.", "DD-r²SCAN": 1.2, "r²SCAN": 1.11}, {"member": "Hf_Al–Mg_Al", "note": "Its own record has further notes. HSE06's rests on an extended curve. In r²SCAN the relaxation energy of Hf_Al–Mg_Al(-2) is from a calculated point that the curves leave out, where the carrier has partly spread.", "HSE06": 2.27, "DD-r²SCAN": 2.39, "r²SCAN": 2.0}]}, {"quantity": "the classical barrier to capturing an electron, in eV, where the level is in the gap and the curves give one under 2.5", "methods_and_checks": ["DFT, in supercells of 120 to 224 sites, with the screened hybrid HSE06, r²SCAN with 1/ε∞ of exact exchange (DD-r²SCAN), the middle-range hybrid HISS and plain r²SCAN. Each has its own band edges and its own curves, along the line between the two charges' minima. A small v is a vacancy. These missed their lab check: half of 16 in HSE06 were 0.12 to 2.3 eV where the measured activation energy is under 0.09, so a high one doesn't show that the real capture is slow."], "members": [{"member": "Mg_Al–v_Al", "note": "Its own record has further notes. HSE06's is 0.1 to 0.3, by where the extension begins. DD-r²SCAN's and HISS's rest on an extended curve."}, {"member": "Mg_Al–H_i", "note": "-1 is never the stable charge. Its own record has further notes.", "HSE06": 0.02, "HISS": 0.08, "r²SCAN": 0.01}, {"member": "C_Al–Mg_Al", "note": "Its own record has further notes. In C_Al–Mg_Al(-1), C has left its site. In C_Al–Mg_Al(-2), C has left its site.", "HSE06": 0.0, "DD-r²SCAN": 0.07, "HISS": 0.03, "r²SCAN": 0.0}, {"member": "C_O–Mg_Al", "note": "Its own record has further notes."}, {"member": "Mg_Al–N_O", "note": "Its own record has further notes."}, {"member": "F_O–Mg_Al", "note": "-1 is never the stable charge. Its own record has further notes. In F_O–Mg_Al(-2), F has left its site.", "DD-r²SCAN": 0.05}, {"member": "Mg_Al–Mg_Al", "note": "Its own record has further notes. HSE06's is over 2.5."}, {"member": "Ca_Al–Mg_Al", "note": "Its own record has further notes."}, {"member": "Mg_Al–Zn_Al", "note": "Its own record has further notes. HSE06's is over 2.5."}, {"member": "Ge_Al–Mg_Al", "note": "-1 is never the stable charge. Its own record has further notes.", "HSE06": 0.07, "r²SCAN": 0.04}, {"member": "Mg_Al–Zr_Al", "note": "Its own record has further notes.", "DD-r²SCAN": 0.0, "HISS": 0.02}, {"member": "Hf_Al–Mg_Al", "note": "Its own record has further notes."}]}, {"quantity": "the classical barrier to capturing a hole, in eV, where the level is in the gap and the curves give one under 2.5", "methods_and_checks": ["DFT, in supercells of 120 to 224 sites, with the screened hybrid HSE06, r²SCAN with 1/ε∞ of exact exchange (DD-r²SCAN), the middle-range hybrid HISS and plain r²SCAN. Each has its own band edges and its own curves, along the line between the two charges' minima. A small v is a vacancy. These missed their lab check: half of 16 in HSE06 were 0.12 to 2.3 eV where the measured activation energy is under 0.09, so a high one doesn't show that the real capture is slow."], "members": [{"member": "Mg_Al–v_Al", "note": "Its own record has further notes. HSE06's and HISS's rest on an extended curve."}, {"member": "Mg_Al–H_i", "note": "-1 is never the stable charge. Its own record has further notes. HSE06's, HISS's and r²SCAN's rest on an extended curve."}, {"member": "C_Al–Mg_Al", "note": "Its own record has further notes. In C_Al–Mg_Al(-1), C has left its site. In C_Al–Mg_Al(-2), C has left its site. HSE06's and r²SCAN's rest on an extended curve."}, {"member": "C_O–Mg_Al", "note": "Its own record has further notes. HSE06's and r²SCAN's rest on an extended curve."}, {"member": "Mg_Al–N_O", "note": "Its own record has further notes. HSE06's, DD-r²SCAN's and r²SCAN's rest on an extended curve."}, {"member": "F_O–Mg_Al", "note": "-1 is never the stable charge. Its own record has further notes. In F_O–Mg_Al(-2), F has left its site. HSE06's is over 2.5."}, {"member": "Mg_Al–Mg_Al", "note": "Its own record has further notes. HSE06's, DD-r²SCAN's, HISS's and r²SCAN's rest on an extended curve.", "HSE06": 0.02, "HISS": 0.02, "r²SCAN": 0.02}, {"member": "Ca_Al–Mg_Al", "note": "Its own record has further notes. HSE06's, DD-r²SCAN's, HISS's and r²SCAN's rest on an extended curve.", "r²SCAN": 0.04}, {"member": "Mg_Al–Zn_Al", "note": "Its own record has further notes. DD-r²SCAN's and r²SCAN's rest on an extended curve."}, {"member": "Ge_Al–Mg_Al", "note": "-1 is never the stable charge. Its own record has further notes. HSE06's is over 2.5."}, {"member": "Mg_Al–Zr_Al", "note": "Its own record has further notes. HSE06's is over 2.5."}, {"member": "Hf_Al–Mg_Al", "note": "Its own record has further notes. HSE06's is over 2.5."}]}]}